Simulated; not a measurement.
{"material": "amorphous Ta₄₀Hf₂₈Al₁₆Zr₁₆ oxide", "nominal_atomic_percent": {"Al": 5.13, "Hf": 8.97, "O": 67.95, "Ta": 12.82, "Zr": 5.13}, "how_its_cells_were_made": "The learned potential PET-MAD-S 1.6 cooled 6 melts of about 100 atoms (starting temperature 4500 K) at 98 to 99 K/ps, with its pressure corrected to DFT's, to 45% of their starting temperature, and then to 300 K in a few ps. VASP, in r²SCAN+rVV10 without spin, then relaxed each glass's atoms and volume at 0 K. Springs kept the hot anions from pairing. So fast a quench leaves more disorder than a real glass has, and the composition may really crystallise or unmix.", "cell": "Number 3 of 6. One cell's values scatter about the glass's.", "atoms_in_the_cell": {"Al": 5, "Hf": 9, "O": 68, "Ta": 13, "Zr": 5}, "structure": {"method": "A learned potential's quench, last relaxed in r²SCAN+rVV10 by our DFT code.", "cubic_cell_side_angstrom": 10.658, "positions_angstrom": {"Al": [[4.98, 10.63, 7.42], [4.98, 9.7, 10.04], [5.05, 1.81, 10.32], [6.61, 0.04, 1.86], [3.16, 3.94, 0.34]], "Hf": [[5.88, 5.43, 5.13], [6.94, 7.5, 2.13], [3.77, 2.15, 5.15], [0.52, 6.85, 2.27], [5.42, 3.39, 2.6], [9.47, 9.63, 1.86], [8.32, 2.56, 9.27], [0.42, 4.9, 9.11], [8.94, 4.9, 1.0]], "O": [[5.65, 9.51, 6.1], [5.47, 0.21, 0.56], [3.15, 8.52, 3.65], [9.07, 6.56, 6.1], [4.51, 5.93, 8.76], [7.6, 4.53, 5.68], [5.29, 7.76, 10.03], [9.79, 1.1, 9.53], [1.42, 9.47, 5.69], [2.34, 5.13, 9.87], [8.94, 4.57, 9.46], [10.43, 6.13, 0.14], [5.34, 1.48, 6.52], [7.2, 3.75, 7.93], [8.65, 9.54, 8.95], [7.54, 9.13, 1.16], [1.82, 0.67, 10.05], [10.27, 2.42, 3.03], [0.38, 9.09, 8.21], [3.84, 3.19, 9.37], [5.37, 5.43, 3.11], [3.49, 3.34, 3.47], [4.95, 7.76, 1.81], [0.0, 7.01, 4.39], [5.63, 3.26, 4.71], [1.65, 3.18, 1.1], [2.94, 2.61, 7.0], [9.43, 2.94, 0.51], [3.87, 5.5, 1.02], [0.75, 9.01, 2.69], [2.12, 5.74, 3.1], [3.89, 0.16, 4.62], [7.64, 3.83, 2.43], [4.73, 7.14, 4.64], [8.27, 1.34, 7.49], [6.16, 9.61, 3.23], [3.38, 9.08, 10.32], [4.01, 8.0, 7.31], [6.72, 2.31, 10.21], [3.09, 10.38, 7.38], [0.78, 4.4, 4.98], [0.66, 0.85, 7.41], [9.16, 7.56, 2.47], [9.89, 4.38, 7.18], [2.28, 7.47, 1.24], [7.8, 6.94, 8.74], [1.69, 4.92, 7.45], [7.33, 7.25, 4.2], [10.38, 4.98, 2.41], [1.73, 7.02, 6.26], [2.78, 0.05, 2.12], [6.47, 6.43, 6.82], [1.85, 1.72, 4.42], [4.4, 2.8, 1.0], [6.3, 1.62, 2.73], [2.13, 7.42, 8.99], [9.11, 9.3, 6.27], [9.11, 9.72, 3.83], [10.55, 8.71, 0.34], [0.24, 0.45, 1.37], [7.39, 6.07, 0.92], [8.21, 1.8, 4.77], [8.33, 0.69, 1.79], [4.39, 0.75, 9.04], [1.02, 2.89, 9.16], [5.91, 9.51, 8.52], [10.38, 6.51, 8.11], [4.41, 4.71, 6.39]], "Ta": [[9.56, 10.49, 7.66], [0.37, 1.89, 0.17], [9.02, 8.03, 4.66], [0.29, 5.79, 6.06], [4.89, 9.14, 4.47], [3.42, 6.99, 10.29], [3.44, 4.47, 7.96], [5.64, 7.57, 8.11], [2.23, 1.3, 8.26], [3.78, 6.72, 2.85], [2.05, 8.57, 7.25], [8.43, 2.18, 2.99], [8.23, 5.42, 7.55]], "Zr": [[9.67, 7.88, 9.4], [1.33, 3.53, 3.28], [7.06, 2.56, 6.19], [1.84, 9.65, 0.85], [1.88, 10.33, 3.91]]}}, "density": {"method": "The volume that VASP's r²SCAN+rVV10 gave after the learned potential's quench.", "known_error": "It was 4% from the measured density (root mean square) in 45 oxide glasses and dense films.", "g_per_cm3": 7.73}, "thermal_conductivity": {"method": "Calculated by the harmonic theory of Allen and Feldman, in r²SCAN+rVV10 without spin, by our plane-wave PAW DFT code. That relaxed the cell's atoms again at its volume, to 0.003 eV/Å, and found its force constants by perturbation theory, at 500 eV and Γ. They were interpolated to 4×4×4 wavevectors, with the long-ranged forces of the Born charges. A mode's diffusivity sums its couplings to the others by the heat flux, and we gave that sum's delta function a Gaussian's standard deviation of 1.2 meV, which is four spacings of the lower half of the modes. The modes have Bose–Einstein statistics, and the structure is frozen at every temperature. Anharmonicity, the long free paths of sound waves, any electrons' heat and a film's interfaces are left out.", "known_error": "It usually reads low, and it failed its check on films. For about 55 bulk oxide glasses at room temperature, it gave a median 0.8 of the measured value, and 0.65 to 1.1 for eight in ten. About a quarter of those were measured as diffusivities, which we multiplied by our own heat capacities. For 19 oxide and nitride films the median was 0.8 too, but that range was 0.5 to 1.6, and it predicted the changes between one laboratory's films no better than assuming none. In–Zn and In–Ga–Zn oxides read 0.45 to 0.75, and no oxide of Hf or Zr could be checked. Other temperatures are nearly unchecked, and the cold values can be much lower still, as Si₃N₄'s was at 100 K.", "at_300_k_w_per_m_k": 0.842, "along_x_y_and_z_at_300_k_w_per_m_k": [0.747, 0.906, 0.874], "by_temperature_w_per_m_k": {"100 K": 0.387, "150 K": 0.548, "200 K": 0.675, "250 K": 0.771, "300 K": 0.842, "400 K": 0.934, "500 K": 0.987, "600 K": 1.02}}, "dielectric_response": {"method": "Perturbation theory in r²SCAN+rVV10 by our DFT code, on a shifted 2×2×2 mesh, with the ions' part from the harmonic modes at Γ. One soft mode can dominate that part in a cell.", "known_error": "These weren't themselves checked against measurements. In 356 oxide cells both constants were a median 2% above those of a method in VASP, whose static constant erred by about 25% against measured oxides. That one was 1.6 to 1.8 times too high for five of nine films with much La or Zr, and only 0.4 to 0.6 of the four highest measured constants, those of Nb₂O₅, SrTa₂O₆, LaLuO₃ and a bismuth borate.", "electronic_dielectric_constant": 4.38, "static_dielectric_constant": 21.5, "mean_born_charges_e": {"Al": 3.21, "Hf": 4.94, "O": -2.4, "Ta": 5.83, "Zr": 5.32}}, "run_times": ["r²SCAN+rVV10 relaxation, perturbation theory with a field and Allen–Feldman sums in our DFT code (100 atoms): 494 s on 16 vCPUs (AMD EPYC)."]}